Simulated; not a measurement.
{"formula": "LaCo5", "space_group": "Imma", "property": "orbital make-up of the electronic states", "method": {"name": "r²SCAN, with Löwdin's projections of the states", "program": "our DFT code", "known_error": "In our tests on 61 crystals, our DFT code and VASP agreed within 0.05 eV on a centre and 1 point on a share nine times in ten, but another choice of orbitals often changes a share by 10 to 60% of itself, and typically moves a centre by 0.1 eV, or by 0.3 for an early metal's d and 0.7 for a metal's p."}, "notes": ["Our DFT code projects the states on free atoms' orbitals, made orthogonal by Löwdin's method, and our own script averages over energy, so counts and shares are approximate.", "A shell's centre is the mean energy of the middle 80% of its filled states, over all its element's atoms, and its marks are the means around their 10% and 90% points. Its count includes its share of the bonds, so a formally empty shell has one too.", "Energies are from the Fermi level, and states are counted down to −12 eV, or −17 for La 5d. A shell may have gaps between its marks, so its centre is a mean and needn't be a level. Weight in a distant band can pull a mark far out, and the centre too.", "Densities of states are of both spins, and are converged to about 5%, except beside narrow peaks and in dips. Those at the Fermi level are averaged over about 0.1 eV, so beside a steep edge they take in its tail.", "The rest of the states lies in shells that aren't named, such as most elements' outer s, or in no orbital, as between the atoms. Most metals' empty p shells aren't projected on, so their neighbours' counts and shares take in part of that weight.", "The d shell of La is wide enough to take in part of the neighbours' states, so its weight in the filled states and at the Fermi level can be too high.", "The f shell of La is empty in the free atom, so its count is mixed in from other states, and its weight in the filled states and at the Fermi level depends much on the projection.", "The remaining notes are on the crystal's structure and ground state.", "r²SCAN puts the magnetic metals Cr, Fe and Co too low in energy beside many of their compounds, so one that has been made can seem unstable, most of all where that element is among its competing phases.", "r²SCAN can give a metal moments that are too large, or that the real one lacks, and can choose the wrong order."], "structure": {"cell": {"a": 7.782, "b": 8.913, "c": 5.07}, "sites": [["La", "4e", 0, 0.25, 0.7221], ["Co", "4c", 0.25, 0.25, 0.25], ["Co", "8f", 0.2561, 0, 0], ["Co", "8h", 0, 0.0885, 0.2051]], "relaxed_in": "r²SCAN", "starting_structure": "a calculated one from the Materials Project"}, "values": {"filled_shells": {"La 5d": {"electrons_per_atom": 2.6, "centre_eV": -2.91, "lower_mark_eV": -5.3, "upper_mark_eV": -0.7}, "La 4f": {"electrons_per_atom": 0.2, "centre_eV": -2.0, "lower_mark_eV": -4.0, "upper_mark_eV": -0.3}, "Co 3d": {"electrons_per_atom": 7.7, "centre_eV": -2.66, "lower_mark_eV": -4.4, "upper_mark_eV": -1.0}}, "states_at_the_fermi_level_per_eV_per_atom": 0.78, "mean_states_per_eV_per_atom_in_ranges_from_the_fermi_level": {"−1.5 to 0 eV": 0.95, "−0.3 to 0 eV": 0.81, "0 to 0.3 eV": 0.92, "0 to 1.5 eV": 1.14}, "shares_at_the_fermi_level_percent": {"Co 3d": 78, "La 5d": 8, "La 4f": 2, "the rest": 12}, "states_at_the_fermi_level_per_eV_per_atom_of_its_element": {"La 5d": 0.39, "La 4f": 0.081, "Co 3d": 0.73}}, "ground_state": {"method": "r²SCAN", "program": "our DFT code", "energy_above_hull_meV_per_atom": 65, "magnetic_order": "ferromagnetic"}, "notes_on_the_results": {"notes": ["Within 1.5 eV of the Fermi level the density of states, per eV and atom and averaged over about 0.1 eV, is highest (1.49) at +0.85 eV. Within 1.5 eV of the Fermi level it is lowest (0.48) at the upper end of that range.", "The remaining notes are on the crystal's structure and ground state.", "The crystal's relaxation began in space group Imm2 with 12 atoms in the primitive cell, and ended within 0.03 Å of the higher symmetry of space group Imma."]}, "run_times": {"this_property": ["Our DFT code, r²SCAN single point with density of states (12 atoms, 8×8×8 k-mesh, 15×15×15 k-mesh for the density of states, spin-polarised): 5.7 min on 16 vCPUs (AMD EPYC)."]}}